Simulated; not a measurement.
{"step": "Al(CH3)2Cl* → Al(CH3)Cl* + CH3*", "covered_by": "F*, 21 in the cell, or 15.0 a nm²", "face": "Al₃Ti(110)", "about": "Part of a network of reactions for the thermal atomic layer deposition of Al3Ti on itself. The slab was cut from the crystal at rev-vdW-DF2's lattice (a = 3.833, c = 8.610 Å), and is 8.1 Å thick, with its lowest 57% of atoms held and Al outermost. In rev-vdW-DF2 it had the lowest surface energy of 23 endings of 9 low-index faces that aren't polar, each in its smallest cell, at chemical potentials midway between those of the film's equilibria with its two neighbouring solids. In rev-vdW-DF2's tests of this slab with Cl, CO and an adatom, a finer k-mesh than the energies' moved an energy of adsorption by up to 0.03 eV (1.9%), a wider cell (where the site was the same) by 0.007 eV (0.5%), and more held layers by 0.07 eV (4.5%), where the percentages are of those energies' mean size.", "method": "Plane-wave PAW DFT in our DFT code. rev-vdW-DF2 made the structures and vibrations, from starts that learned potentials proposed, and r²SCAN+rVV10, optB88-vdW and RPBE are single points on those structures. optB88-vdW is close kin to rev-vdW-DF2, so their agreement shows little. RPBE has no dispersion, so it binds large fragments too weakly, to the slab and to each other. A star marks what is adsorbed. Energies are electronic, with no zero-point energy unless they say so. PET-MAD ran with D3 dispersion. The slab is Al66Ti18, with its lowest 48 atoms held, in a cell of 1.40 nm² by 27.5 Å, with a dipole correction. Its k-mesh is 2×2 shifted for structures and 3×3 shifted for energies, which are extrapolated from a Gaussian smearing of 0.2 eV. Each energy had a search for lower electronic states. rev-vdW-DF2's also tested for a magnet, and the other methods have spin only where it found one. In a bond or a structure the slab's atoms are marked (s) and the layer's (l), and z is from the slab's highest atom under the layer alone. Atoms count as bonded within 1.22 times the sum of their covalent radii plus 0.1 Å, and hollows of different stacking aren't told apart. Wavenumbers are with the slab held still, so by the reduced mass the stretch of a bond to one of its atoms is too low, by up to about half where that atom is much the lighter. The layer is held still too, so the stretch of a heavy atom's bond to one of its light atoms can be several times too low. The layer's copies are spectators, and whatever the equation names is added to them. Every structure has that same count, which stay whole on the slab but are arranged anew, and its energy is taken against the layer alone, as its own search arranged it, which needn't be the lowest way. What is added can squeeze the spectators into the rest of a small cell, which can cost more than on a wide face at this coverage. Only a metal atom that is added, bare or in a complex, may bond to spectators, and not if one of its ligands is their like. Any other bond to one counts as another species, and so as another step. Whether such a layer would form, or last at a process's temperature, isn't tested here. Each reactant and product is at its lowest found, in a cell of its own with the whole layer. But Al(CH3)2Cl* was sought by landing the free molecule, so a lower form may lie behind a barrier. A path may pass through such a form, and the values still count from the given one.", "the_layer_alone_in_rev-vdW-DF2": {"copies_by_their_bonds": {"F to 2 Al": 16, "F to 1 Al and 1 Ti": 4, "F to 2 Al and 1 Ti": 1}, "it_rebuilds_the_face": "It moves atoms of the slab by up to about 1.3 Å."}, "search": "The learned potential PET-MAD began 18 scans and 40 guesses with the bonds half made, tried tops in 96 further arrangements of the spectators, and refined the lowest. DFT tried 2 of its lowest paths, and a lower one may exist. Moves between sites, of the spectators too, are taken to be faster than the step.", "known_errors": ["Against 15 barriers of small molecules on Ru, Rh, Ir and NiAl, derived from measurements (three are those of functionals that match molecular beams, one of them RPBE), the mean absolute error was 0.41 eV (46% of the mean size) in rev-vdW-DF2, 0.50 (55%) in r²SCAN+rVV10, 0.35 (39%) in optB88-vdW and 0.16 (18%) in RPBE. On average rev-vdW-DF2 put the 7 from the gas 0.56 eV (77%) too low, the 5 splittings on the surface 0.29 eV (31%) too low and the 3 recombinations 0.28 eV (22%) too high. In rev-vdW-DF2, 29 differences between them of over 0.2 eV (0.87 on average) were 58% off, and 86% had the right sign. So rev-vdW-DF2 missed our pass mark (0.2 eV and 25%, with differences under 50% off and 85% right in sign). RPBE met it. Trends between faces are barely tested. No measured case had a halogen, a precursor or a large ligand, or was on Mo or a silicide.", "In all 26 whole reactions that were checked against tabulated enthalpies (of metal halides, carbonyls and RuO₄), all four methods put the way from the gaseous precursor to the film too far uphill, by a mean 1.6 to 1.9 eV a molecule (47% to 57% of the mean size). Their spread doesn't show this error, and how it's shared among the steps is unknown.", "That check is of clean faces. Among spectators only two values were checked, water's binding among O on Ru and CO's barrier to burning among O on Rh (with 0.44 of a layer, against the measured 0.5), and the mean absolute error was 0.18 eV (20% of the mean size) in rev-vdW-DF2, 0.33 (37%) in r²SCAN+rVV10, 0.18 (21%) in optB88-vdW and 0.27 (30%) in RPBE. These are too few for a pass.", "A lower arrangement may exist. A fragment that is no step's reactant has seldom had such a start.", "Of 161 random states and tops on covered faces, a search twice as long from another seed found one lower by over 0.1 eV for 29 (18%), by 1.12 eV at most, and only a higher one for 25. It found one for 1 of the 2 that had none.", "In 14 random cases with no spin in the narrower cells, VASP's r²SCAN+rVV10 gave the saddles' heights over their two ends within 0.008 eV of this program's on average (1.0% of their mean size), and 0.04 eV at worst."], "outcome": "The top is a saddle that was converged on DFT's forces, with a negative curvature along its mode. DFT relaxations from its two sides gave the structures before and after it. Those could stop at 0.05 eV/Å, so either may be a shelf and no true minimum.", "top_above_the_reactants_eV": {"covered": {"rev-vdW-DF2": 1.4, "r²SCAN+rVV10": 1.42, "optB88-vdW": 1.46, "RPBE": 1.55, "range": "0.15 eV, 10% of their mean size (0.06 eV without RPBE)"}}, "top_above_the_free_molecule_eV": {"covered": {"rev-vdW-DF2": 0.34, "r²SCAN+rVV10": 0.27, "optB88-vdW": 0.13, "RPBE": 1.21, "range": "1.08 eV, 222% of their mean size (0.21 eV without RPBE)", "signs": "agree"}}, "rates": {"about": "By transition-state theory, at kT/h over the highest in free energy of the top and the two sides, with no tunnelling, diffusion or count of equivalent paths. Where two fragments meet, a constant is per site, and is to be multiplied by both coverages. The adsorbate's atoms vibrate harmonically on a rigid slab, with imaginary modes and those under 50 cm⁻¹ raised to that, which understates the entropy of what is loosely bound. They leave out the layer's own vibrations and the entropy of its arrangements. The products apart have no energy here, so no rise to them is counted.", "°C": [200, 300, 400], "forward": {"rev-vdW-DF2_zero_point_change_to_the_top_eV": 0.0, "rev-vdW-DF2_prefactor_over_the_top_at_300_°C_per_s": "2.2e+12", "log10_rate_constant_per_s": {"rev-vdW-DF2": [-2.7, 0.0, 1.8], "r²SCAN+rVV10": [-2.8, -0.2, 1.7], "optB88-vdW": [-3.2, -0.5, 1.4], "RPBE": [-4.2, -1.3, 0.7], "range": [1.5, 1.3, 1.1], "range_without_RPBE": [0.5, 0.5, 0.4]}}, "from_the_gas": {"about": "Of an ideal gas that is trapped at every collision, and then either leaves or takes this step, on 15 sites a nm². It assumes a free way to where the path begins, which may be a ready hole in the layer, so the real chance may be orders of magnitude lower.", "collisions_per_site_and_s_at_10_Pa": [8400.0, 7600.0, 7000.0], "log10_chance_per_collision_if_the_way_in_is_free": {"rev-vdW-DF2": [-10.4, -9.5, -8.9], "r²SCAN+rVV10": [-9.6, -8.8, -8.3], "optB88-vdW": [-8.1, -7.6, -7.3], "RPBE": [-19.5, -17.1, -15.3], "range": [11.4, 9.5, 8.0], "range_without_RPBE": [2.3, 1.9, 1.6]}}}, "in_rev-vdW-DF2": {"apart": {"Al(CH3)2Cl*": "Cl to 1 Al; Al to a spectator's F", "CH3*": "C to 1 Al"}, "along_the_path": {"before": {"eV_against_the_top_on_the_structures_mesh": -0.07, "parting_Al1–C2_Å": 2.39, "bonded": "C to 1 Al; Al to a spectator's F"}, "top": {"eV_against_the_top_on_the_structures_mesh": 0.0, "parting_Al1–C2_Å": 2.88, "bonded": "C to 1 Al; Al to a spectator's F"}, "after": {"eV_against_the_top_on_the_structures_mesh": -1.03, "parting_Al1–C2_Å": 4.37, "bonded": "C to 1 Al; Al to a spectator's F (×2)"}}, "at_the_top": {"bonds_to_the_slab_Å": {"C2–Al(s)": [2.01]}, "own_bonds_Å": {"Al1–C6": 1.93, "Al1–Cl10": 2.09}, "bader_charge_e": 0.19, "bader_charges_e": {"Al1": 2.36, "C2": -0.68, "C6": -0.75, "Cl10": -0.78}, "work_function_eV": {"the_layer_alone": 4.83, "with_it": 4.43}, "wavenumbers_cm-1": "69i 34 62 75 99 112 133 176 231 261 330 454 525 608 669 691 709 729 1107 1198 1400 1401 1418 1429 2875 2951 2977 3023 3032 3037", "to_the_nearest_spectators_Å": ["Al1–F(l) 1.74", "H3–F(l) 2.33", "C2–F(l) 2.78"], "structure_Å": "Al1 0.00 0.00 3.03; C2 -1.25 2.43 2.12; H3 -1.93 1.61 2.38; H4 -1.49 3.28 2.78; H5 -0.19 2.19 2.32; C6 -1.16 -0.71 4.40; H7 -1.15 -0.07 5.29; H8 -0.80 -1.70 4.70; H9 -2.19 -0.81 4.04; Cl10 1.91 0.81 3.28; Al(s) -1.29 3.00 0.19; F(l) -0.52 -0.40 1.41; F(l) -2.92 0.24 0.78; F(l) 0.03 4.27 0.48"}}, "notes": ["On the clean face's lowest proposed path DFT found no saddle, as it only falls towards the products, so there is no top to compare.", "Al(CH3)2Cl* is bound differently on the clean face (Al to 4 Al and 1 Ti; Cl to 2 Al), so the two faces' values are of unlike states."], "doubts": ["Some of these results are doubtful; see the notes after them."], "notes_on_the_results": {"doubts": ["Al(CH3)2Cl*, with the layer, moves an atom of the slab by about 1.82 Å, so it doesn't simply lie on the face as that was cut.", "In rev-vdW-DF2 3 of 4 starts of Al(CH3)2Cl* on the clean face didn't stay as they were. The lowest of those became Al(CH3)Cl* + CH3*, 0.35 eV below the given state, which may be short-lived.", "CH3*, with the layer, moves an atom of the slab by about 1.71 Å, so it doesn't simply lie on the face as that was cut.", "The top, with the layer, moves an atom of the slab by about 1.85 Å, so it doesn't simply lie on the face as that was cut."]}, "run_times": ["a search for a fragment's layers with the learned potential PET-MAD (114 atoms): 4,804 s on 16 vCPUs (AMD EPYC).", "anneals by molecular dynamics, and relaxations with a learned potential, and not DFT (105 atoms): 137 s on one shared H100.", "relaxations with a learned potential, and not DFT (105 atoms): 3 s on one shared H100.", "rev-vdW-DF2 relaxation of a slab in our DFT code, 5 runs (105 atoms): 86 to 125 s each on 16 vCPUs (AMD EPYC, Intel Xeon).", "rev-vdW-DF2 single point on a slab in our DFT code, with a search for lower electronic states, 4 runs (105 to 115 atoms): 20 to 433 s each on 16 vCPUs (AMD EPYC, Intel Xeon).", "a search for a fragment's poses with the learned potential PET-MAD (94 atoms): 1,115 s on 16 vCPUs (Intel Xeon).", "a search for a step's saddles with the learned potential PET-MAD, 2 runs (94 to 115 atoms): 691 to 2,497 s each on 16 vCPUs (AMD EPYC, Intel Xeon).", "a search for a fragment's poses among spectators with the learned potential PET-MAD (115 atoms): 1,273 s on 16 vCPUs (AMD EPYC).", "rev-vdW-DF2 search for a saddle and its ends in our DFT code, with the learned potential PET-MAD choosing the steps (115 atoms): 670 s on 16 vCPUs (AMD EPYC).", "r²SCAN+rVV10 single point on a slab in our DFT code, with a search for lower electronic states, 2 runs (105 to 115 atoms): 124 to 568 s each on 16 vCPUs (AMD EPYC, Intel Xeon).", "optB88-vdW single point on a slab in our DFT code, with a search for lower electronic states, 2 runs (105 to 115 atoms): 43 to 137 s each on 16 vCPUs (AMD EPYC, Intel Xeon).", "RPBE single point on a slab in our DFT code, with a search for lower electronic states, 2 runs (105 to 115 atoms): 46 to 80 s each on 16 vCPUs (AMD EPYC, Intel Xeon).", "rev-vdW-DF2 force constants of an adsorbate by finite differences in our DFT code, 2 runs (115 atoms): 431 to 649 s each on 16 vCPUs (AMD EPYC, Intel Xeon)."]}